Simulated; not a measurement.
{"material": "amorphous Nb₅₈Ti₂₇Ga₁₅ oxide", "nominal_atomic_percent": {"Ga": 4.67, "Nb": 18.04, "O": 68.9, "Ti": 8.4}, "how_its_cells_were_made": "The learned potential PET-MAD-S 1.6 cooled 6 melts of about 100 atoms (starting temperature 3400 to 3900 K) at 75 to 87 K/ps, with its pressure corrected to DFT's, to 45% of their starting temperature, and then to 300 K in a few ps. VASP, in r²SCAN+rVV10 without spin, then relaxed each glass's atoms and volume at 0 K. Springs kept the hot anions from pairing. So fast a quench leaves more disorder than a real glass has, and the composition may really crystallise or unmix.", "cell": "Number 6 of 6. One cell's values scatter about the glass's.", "atoms_in_the_cell": {"Ga": 5, "Nb": 17, "O": 66, "Ti": 8}, "structure": {"method": "A learned potential's quench, last relaxed in r²SCAN+rVV10 by our DFT code.", "cubic_cell_side_angstrom": 10.803, "positions_angstrom": {"Ga": [[10.43, 0.78, 9.13], [6.71, 10.14, 2.28], [2.17, 3.93, 3.46], [5.78, 1.14, 6.83], [4.8, 5.0, 9.59]], "Nb": [[3.64, 1.61, 1.64], [0.88, 10.5, 3.03], [2.77, 3.71, 6.86], [5.69, 7.55, 8.43], [2.39, 9.25, 8.07], [0.65, 6.0, 7.32], [10.21, 1.67, 5.8], [6.28, 7.97, 4.78], [1.09, 8.12, 0.97], [1.71, 4.54, 10.7], [3.98, 9.54, 0.22], [6.03, 6.96, 1.33], [9.54, 8.1, 8.62], [2.89, 1.42, 9.22], [3.96, 6.06, 5.12], [7.32, 10.26, 9.5], [8.95, 9.23, 5.0]], "O": [[3.64, 10.35, 9.14], [6.74, 10.71, 7.78], [9.21, 10.17, 9.09], [9.88, 1.58, 10.62], [6.11, 8.41, 2.85], [9.79, 3.3, 5.01], [7.67, 8.12, 8.92], [7.68, 9.88, 0.65], [8.24, 2.8, 1.9], [8.97, 0.45, 5.31], [10.75, 9.79, 1.41], [4.25, 7.98, 1.1], [4.61, 1.55, 8.26], [9.47, 8.84, 6.78], [4.62, 1.01, 5.47], [6.11, 8.08, 6.75], [1.31, 0.08, 8.85], [4.95, 10.65, 1.49], [3.47, 4.9, 0.1], [10.27, 8.1, 10.4], [3.81, 7.97, 8.2], [7.03, 9.67, 5.08], [2.74, 0.62, 3.34], [1.26, 5.49, 9.23], [3.3, 5.38, 3.59], [3.58, 3.93, 8.5], [5.87, 5.5, 2.21], [2.42, 1.84, 7.21], [8.53, 9.45, 2.95], [2.38, 3.03, 1.87], [5.63, 9.2, 9.92], [5.61, 6.58, 10.25], [2.65, 10.07, 6.46], [0.61, 4.88, 3.55], [2.2, 8.64, 10.33], [10.59, 6.21, 5.7], [6.91, 0.84, 3.26], [4.27, 2.07, 10.58], [7.05, 1.2, 10.13], [2.47, 2.88, 4.94], [0.91, 7.98, 7.89], [10.77, 9.4, 4.21], [8.9, 5.32, 3.18], [5.56, 5.74, 7.91], [9.75, 6.3, 8.22], [4.27, 7.87, 4.81], [10.32, 7.42, 2.18], [1.66, 2.69, 9.96], [1.32, 6.18, 1.09], [10.8, 1.33, 2.56], [0.88, 0.76, 5.06], [8.08, 5.06, 6.28], [5.08, 2.53, 2.34], [5.92, 5.99, 5.1], [10.68, 4.1, 0.96], [6.2, 3.94, 10.06], [7.9, 7.23, 1.09], [6.54, 2.79, 7.41], [2.65, 0.34, 0.5], [2.05, 9.01, 2.33], [4.42, 4.23, 5.97], [0.89, 4.12, 7.08], [8.18, 7.47, 4.75], [6.79, 3.31, 4.7], [2.55, 5.91, 6.48], [10.11, 1.75, 7.62]], "Ti": [[5.94, 2.4, 9.35], [9.9, 2.4, 1.34], [6.45, 4.29, 6.17], [6.81, 2.55, 3.02], [2.85, 0.95, 5.3], [9.3, 5.09, 4.93], [10.44, 5.54, 2.22], [9.03, 8.66, 1.41]]}}, "density": {"method": "The volume that VASP's r²SCAN+rVV10 gave after the learned potential's quench.", "known_error": "It was 4% from the measured density (root mean square) in 45 oxide glasses and dense films.", "g_per_cm3": 4.43}, "thermal_conductivity": {"method": "Calculated by the harmonic theory of Allen and Feldman, in r²SCAN+rVV10 without spin, by our plane-wave PAW DFT code. That relaxed the cell's atoms again at its volume, to 0.003 eV/Å, and found its force constants by perturbation theory, at 500 eV and Γ. They were interpolated to 4×4×4 wavevectors, with the long-ranged forces of the Born charges. A mode's diffusivity sums its couplings to the others by the heat flux, and we gave that sum's delta function a Gaussian's standard deviation of 1.2 meV, which is four spacings of the lower half of the modes. The modes have Bose–Einstein statistics, and the structure is frozen at every temperature. Anharmonicity, the long free paths of sound waves, any electrons' heat and a film's interfaces are left out.", "known_error": "It usually reads low, and it failed its check on films. For about 55 bulk oxide glasses at room temperature, it gave a median 0.8 of the measured value, and 0.65 to 1.1 for eight in ten. About a quarter of those were measured as diffusivities, which we multiplied by our own heat capacities. For 19 oxide and nitride films the median was 0.8 too, but that range was 0.5 to 1.6, and it predicted the changes between one laboratory's films no better than assuming none. In–Zn and In–Ga–Zn oxides read 0.45 to 0.75, and no oxide of Hf or Zr could be checked. Other temperatures are nearly unchecked, and the cold values can be much lower still, as Si₃N₄'s was at 100 K.", "cautions": ["Some of these results are doubtful; see the notes after them."], "at_300_k_w_per_m_k": 0.855, "along_x_y_and_z_at_300_k_w_per_m_k": [0.837, 0.828, 0.901], "by_temperature_w_per_m_k": {"100 K": 0.417, "150 K": 0.582, "200 K": 0.703, "250 K": 0.791, "300 K": 0.855, "400 K": 0.939, "500 K": 0.987, "600 K": 1.02}, "notes_on_the_results": {"cautions": ["In this cell, some interpolated modes away from Γ are imaginary, and are left out."]}}, "dielectric_response": {"method": "Perturbation theory in r²SCAN+rVV10 by our DFT code, on a shifted 2×2×2 mesh, with the ions' part from the harmonic modes at Γ. One soft mode can dominate that part in a cell.", "known_error": "These weren't themselves checked against measurements. In 356 oxide cells both constants were a median 2% above those of a method in VASP, whose static constant erred by about 25% against measured oxides. That one was 1.6 to 1.8 times too high for five of nine films with much La or Zr, and only 0.4 to 0.6 of the four highest measured constants, those of Nb₂O₅, SrTa₂O₆, LaLuO₃ and a bismuth borate.", "electronic_dielectric_constant": 4.64, "static_dielectric_constant": 30.2, "mean_born_charges_e": {"Ga": 3.4, "Nb": 6.11, "O": -2.45, "Ti": 5.11}}, "run_times": ["r²SCAN+rVV10 relaxation, perturbation theory with a field and Allen–Feldman sums in our DFT code (96 atoms): 499 s on 16 vCPUs (AMD EPYC)."]}